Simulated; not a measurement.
{"compound": "Ru(C7H7O)(C5H5)", "formula": "C12H12ORu", "g_per_mol": 273.3, "ligands_with_charges_guessed_from_their_bond_lengths": {"C7H7O": "CC([O-])=C1C=CC=C1, bound by 5 C", "C5H5": "c1cc[cH-]c1, bound by 5 C"}, "crystal": "The start is a measured structure (at 100 K, Leusmann et al., 2014, doi:10.1021/ic500367y; COD 4338088). As it's used here, it's in P2_1/c and is made of molecules, with 4 C12H12ORu in a primitive cell.", "method": "Plane-wave PAW DFT in VASP 6.6.1, at 520 eV, without spin–orbit coupling. rev-vdW-DF2 relaxed the crystal, with its cell and in its starting symmetry unless a mode at Γ proved clearly unstable, and the free molecule. r²SCAN-D4, r²SCAN+rVV10 and, in all but the dearest crystals, PBE0-D4 are single points on those structures. The compound is taken to stay this crystal and to evaporate whole: melting, other crystal forms, the loss of a ligand and decomposition weren't calculated, so a value doesn't show that it can be sublimed. Each molecule is in a cube that keeps it over 9 Å from its images, with a dipole correction. The crystal's k-mesh is 3×2×2 for its energies, in a primitive cell of 5.8×12.5×13.5 Å, and repeats over at least 10.5 Å for its relaxation. PBE0's exact exchange is cut off at 7 Å in both phases. No larger or smaller molecule was tried in the vapour. Its vibrations weren't calculated, so it has no vapour pressure, and the crystal's stability is untested.", "known_errors": ["In a check against measurements, rev-vdW-DF2 met our marks for enthalpies and temperatures, but missed our mark for changes between like compounds. They're mostly halides, carbonyls, cyclopentadienyls and β-diketonates, with no amide or alkoxide. Some vibrations, single points and gases' shapes were redone after its first scores.", "On 69 measured crystals the enthalpy's mean error was 13% in rev-vdW-DF2, 13% in r²SCAN-D4, 19% in r²SCAN+rVV10 and 11% in PBE0-D4, with biases of +8%, +3%, +17% and +3%. Part of that is the measurements', as two of one compound differ by 13% on average, in the 39 that have several. In rev-vdW-DF2 the change between 92 like pairs was off by 14 kJ/mol (81% of its mean size), with the right sign in 40 of the 53 changes of 10 kJ/mol or more.", "On 29, the kelvins at which a measured pressure is reached were off by 8%, 12%, 8% and 12%, in that order of methods, and the pressures by a mean 1.0, 1.6, 1.0 and 1.7 powers of ten. For the 16 metal-organics, hypothetical packings included, log10 of the calculated pressure over the measured one averaged +1.2, +1.9, +0.1 and +2.4, and 9 M(acac)3's entropies of sublimation were 12 to 20% too high, which r²SCAN+rVV10's high enthalpies offset.", "Hypothetical packings were off by 24% in 25 enthalpies and 15% in 6 temperatures, in rev-vdW-DF2. The worst temperature, ZrBr4's, was off by -44%.", "A second DFT program, our DFT code, repeated 44 early crystals' static energies on the same structures. It differed by a mean 1.5% in r²SCAN+rVV10, but was always lower in rev-vdW-DF2: by 4 to 7% for compounds with carbon, and by up to 18% for halides.", "In small crystals, 680 eV (six tested) or finer grids (five) moved the static energies by 0.6% at most. Another 3 Å on the least vacuum and the mesh's least repeat (eleven) moved them by up to 0.3%, or 2% in SbI3. A larger cell for the vibrations moved six crystals' entropies by up to 1.6%, and their lowest optical modes by up to 7%, but in 39 whose first cell had forces of over 0.04 eV/Å it moved the entropy by up to 6%, and in 17 of those a low mode by 10 to 58%. ", "For a random 30 early molecules of over 35 atoms, a longer search of the gas's shapes, from another seed, gained at most 0.6 kJ/mol (0.3% of the static energy). "], "spin": {"net_unpaired_electrons": "0", "about": "No other spin of the crystal's own molecule was calculated."}, "sublimation": [{"change": "Ru(C7H7O)(C5H5), crystal → Ru(C7H7O)(C5H5), gas", "static_energy_kJ_per_mol": {"rev-vdW-DF2": 112.3, "r²SCAN-D4": 104.1, "r²SCAN+rVV10": 119.3, "PBE0-D4": 101.1, "range": "18.2 kJ/mol, 17% of their mean size"}, "enthalpy_at_298_K_kJ_per_mol_guessed_as_2RT_less": {"rev-vdW-DF2": 107.4, "r²SCAN-D4": 99.2, "r²SCAN+rVV10": 114.3, "PBE0-D4": 96.2, "range": "18.1 kJ/mol, 17% of their mean size"}}], "parts_of_the_first_static_energy_kJ_per_mol": {"parting_the_rigid_molecules_in_rev-vdW-DF2": 116.7, "their_relaxing_in_the_gas_in_rev-vdW-DF2": -4.4, "the_D4_term_of_r²SCAN-D4": 56.5, "the_D4_term_of_PBE0-D4": 95.4}, "in_rev-vdW-DF2": {"mean_bonds_Å": {"measured": {"Ru–C": 2.185}, "relaxed_crystal": {"Ru–C": 2.187}, "gas": {"Ru–C": 2.184}}, "crystal": {"density_g_per_cm3": 1.872, "short_contacts_between_molecules_Å": {"O···H": 2.35, "C···H": 2.73, "H···H": 2.2, "Ru···C": 4.23}, "space_group": "P2_1/c", "hall_symbol": "-P 2ybc", "cell_Å_and_degrees": [12.515, 13.473, 5.75, 90.0, 90.161, 90.0], "fractional_sites": "Ru 0.7037 0.4983 0.2435; O 0.9079 0.6057 0.6971; C 0.8861 0.6225 0.4895; C 0.9726 0.6431 0.3142; C 0.6425 0.3468 0.2025; C 0.7423 0.3431 0.3266; C 0.6624 0.3895 0.9777; C 0.8236 0.3829 0.1776; C 0.7743 0.4117 0.9627; C 0.6230 0.6405 0.1778; C 0.5904 0.6041 0.4017; C 0.7364 0.6535 0.1808; C 0.6831 0.5957 0.5460; C 0.7744 0.6266 0.4104; H 0.0484 0.6120 0.3772; H 0.9818 0.7244 0.2968; H 0.9535 0.6130 0.1410; H 0.5660 0.3195 0.2660; H 0.7541 0.3136 0.5010; H 0.6037 0.4024 0.8412; H 0.9082 0.3914 0.2203; H 0.8142 0.4474 0.8171; H 0.5709 0.6553 0.0298; H 0.5091 0.5859 0.4542; H 0.7852 0.6780 0.0353; H 0.6859 0.5719 0.7269"}, "gas": {"Ru(C7H7O)(C5H5)": {"search": "The learned potential OrbMol-v2 relaxed 24 shaken starts, with any groups turned, and no other isomer tried. DFT relaxed the shape that it has in the crystal's start, and the potential's lowest. They ended within 0.3 kJ/mol. One ring was then turned halfway to its next atom and it was relaxed again, which gained under 0.3 kJ/mol, if anything.", "ligand_atoms_at_bonding_distance": "Ru has 10 C", "dipole_D": 3.69, "structure_Å": "Ru 0.247 -0.429 0.238; O -0.563 2.586 -2.075; C -1.019 2.207 -0.993; C -2.505 2.260 -0.699; C 1.065 -2.398 -0.222; C 0.568 -1.804 -1.430; C -0.037 -2.547 0.687; C -0.839 -1.586 -1.266; C -1.215 -2.044 0.040; C 0.673 0.749 2.038; C 1.771 0.880 1.123; C -0.505 1.248 1.397; C 1.282 1.463 -0.087; C -0.132 1.701 0.073; H -3.049 2.506 -1.618; H -2.706 3.038 0.057; H -2.864 1.304 -0.289; H 2.094 -2.693 -0.031; H 1.152 -1.563 -2.314; H 0.011 -2.975 1.685; H -1.503 -1.140 -2.005; H -2.217 -2.026 0.461; H 0.728 0.346 3.047; H 2.799 0.585 1.319; H -1.497 1.301 1.839; H 1.849 1.702 -0.982"}}}, "run_times": ["r²SCAN single point on a molecule, to choose its spin, in VASP (26 atoms): 81 s on 16 vCPUs (AMD EPYC).", "rev-vdW-DF2 relaxation of a crystal and its cell in VASP (104 atoms): 1,010 s on 16 vCPUs (Intel Xeon).", "single points on a crystal, up to r²SCAN+rVV10, in VASP (104 atoms): 690 s on 16 vCPUs (AMD EPYC).", "single points on a crystal, up to PBE0, in VASP (104 atoms): 3,110 s on 32 vCPUs (AMD EPYC).", "rev-vdW-DF2 single point on a molecule in its crystal's shape, in VASP (26 atoms): 92 s on 16 vCPUs (Intel Xeon).", "a search of a molecule's shapes, with the learned potential OrbMol-v2 (26 atoms): 99 s on 8 vCPUs (AMD EPYC).", "rev-vdW-DF2 relaxation of a molecule in VASP, 3 runs (26 atoms): 534 to 1,192 s each on 16 vCPUs (AMD EPYC).", "single points on a molecule, up to r²SCAN+rVV10, in VASP (26 atoms): 228 s on 16 vCPUs (AMD EPYC).", "single points on a molecule, up to PBE0, in VASP (26 atoms): 119 s on 16 vCPUs (AMD EPYC)."]}